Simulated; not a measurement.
{"formula": "Ge", "space_group": "Fd-3m", "property": "a dopant's or impurity's charge states, levels and formation energy", "of": {"defect": "interstitial Pd"}, "series": ["Guests between the atoms in Ge (Fd-3m)", "Pd between the atoms in different crystals"], "results": {"r²SCAN": {"method": {"name": "r²SCAN supercell at one k-point, searched from several starting structures in PBEsol, corrected for its size, and set against HSE06's band edges, with the energies of the states that are stable or nearly so from a larger supercell of 128 atoms at four k-points", "program": "VASP 6.6.1 for the supercells and the alignment of the band edges, and our DFT code for the host's permittivities, gap in HSE06 and competing phases, with our own scripts for the search, the relaxations and the size correction", "known_error": "As it's run here, against 10 measured levels of interstitials (all in Si or Ge), this method was 0.08 eV off on average, or 7% of the gap (18% at worst), where guessing mid-gap is 27% off. Any that it didn't find in the gap (2) count as at its edge. That passed our mark. As it's run here, against 33 measured levels of 4d and 5d metals on a site (21 in Si or Ge), this method was 0.18 eV off on average, or 14% of the gap (35% at worst), and mostly too high, where guessing mid-gap is 26% off. Any that it didn't find in the gap (5) count as at its edge. That passed our mark. For impurities of all sorts it missed our pass mark in Ge, since it lacked over a fifth of the levels and it often mistook the change from one guest to another: 29 levels were 24% of the gap off on average, and mostly too high. The tests of the method as it's run here weren't blind: the calculation, and our rules for which values count, were refined after results on those cases had been seen, though nothing was fitted to them. Formation energies were checked only for 8 interstitial 3d metals in Si, and were 0.43 eV (16%) from measured ones on average, and mostly too low.", "formation_energies": "They are VASP's, all lowered by 0.04 eV, which is our DFT code's difference from it on single points at a charge of 0, each with its own elements. That is because VASP's PAW files here are lighter."}, "values": {"host_band_gap_in_HSE06_eV": 0.76, "stable_charges": [0], "further_charges_may_be_stable": true, "transition_levels": [], "formation_energy_with_fermi_level_at_valence_band_top_eV": {"+2": 2.27, "+1": 2.15, "0": 2.02}, "formation_energy_with_fermi_level_in_mid_gap_eV": 2.02, "growth_for_these_energies": {"favours_the_defect": "most", "chemical_potentials_from_elements_at_0_K_eV": {"Pd": -0.84}, "in_equilibrium_with": ["solid PdGe from the Materials Project"]}}, "bader_charges": {"method": "Bader's partition of r²SCAN's density in our DFT code, on VASP's structures and spins, in units of e. They are usually much smaller than formal charges.", "by_the_cell's_charge": {"0": {"guest": -0.34, "nearest_neighbours": [{"element": "Ge", "count": 6, "mean_charge": 0.01, "in_the_perfect_crystal": 0.0}]}}}, "second_code": {"method": "Our DFT code repeated the stable states in r²SCAN as single points on VASP's structures and spins, with its own PAW files and its own energies of the elements. It then searched each for a lower electronic state, with the spin free and the atoms held. The structures, the band edges, any change in a larger supercell and any hydrogen-like estimate are taken from the first calculation, so those aren't checked.", "formation_energy_from_the_elements_in_mid_gap": {"VASP_eV": 1.23, "dft_eV": 1.19, "difference_as_percent": -3.6}, "search_by_charge": {"0": "It found no state more than 0.05 eV lower."}}}, "HSE06": {"method": {"name": "HSE06 supercell at one k-point, with the atoms relaxed from where r²SCAN left them after a search in PBEsol, and corrected for its size, with r²SCAN's changes of energy in a larger supercell of 128 atoms at four k-points", "program": "Our DFT code, after the semilocal runs in VASP 6.6.1, with our own scripts for the search, the relaxations and the size correction", "known_error": "As it's run here, against 9 measured levels of interstitials (all in Si or Ge), this method was 0.13 eV off on average, or 12% of the gap (28% at worst), where guessing mid-gap is 26% off. Any that it didn't find in the gap (2) count as at its edge. That missed our pass mark, since it lacked over a fifth of the levels. It gave no value for 1 more. As it's run here, against 33 measured levels of 4d and 5d metals on a site (21 in Si or Ge), this method was 0.12 eV off on average, or 10% of the gap (32% at worst), and mostly too high, where guessing mid-gap is 26% off. Any that it didn't find in the gap (6) count as at its edge. That passed our mark. For impurities of all sorts it missed our pass mark in Ge, since it lacked over a fifth of the levels and it often mistook the change from one guest to another: 30 levels were 24% of the gap off on average, and mostly too high. The tests of the method as it's run here weren't blind: the calculation, and our rules for which values count, were refined after results on those cases had been seen, though nothing was fitted to them."}, "values": {"host_band_gap_eV": 0.76, "stable_charges": [0], "further_charges_may_be_stable": true, "transition_levels": []}}, "DD-RSH-CAM": {"method": {"name": "DD-RSH-CAM supercell at one k-point, with the atoms relaxed from where r²SCAN left them after a search in PBEsol, and corrected for its size, with r²SCAN's changes of energy in a larger supercell of 128 atoms at four k-points", "program": "Our DFT code, after the semilocal runs in VASP 6.6.1, with our own scripts for the search, the relaxations and the size correction", "known_error": "As it's run here, against 9 measured levels of interstitials (all in Si or Ge), this method was 0.23 eV off on average, or 20% of the gap (54% at worst), and mostly too high, where guessing mid-gap is 26% off. Any that it didn't find in the gap (2) count as at its edge. That missed our pass mark, since it lacked over a fifth of the levels. It gave no value for 1 more. As it's run here, against 31 measured levels of 4d and 5d metals on a site (21 in Si or Ge), this method was 0.17 eV off on average, or 13% of the gap (32% at worst), and mostly too high, where guessing mid-gap is 25% off. Any that it didn't find in the gap (6) count as at its edge. That passed our mark. It gave no value for 2 more. For impurities of all sorts it missed our pass mark in Ge, since it lacked over a fifth of the levels and it often mistook the change from one guest to another: 30 levels were 23% of the gap off on average, and mostly too high. The tests of the method as it's run here weren't blind: the calculation, and our rules for which values count, were refined after results on those cases had been seen, though nothing was fitted to them."}, "values": {"host_band_gap_eV": 0.71, "stable_charges": [0], "further_charges_may_be_stable": true, "transition_levels": []}}}, "agreement": "The functionals r²SCAN, HSE06 and DD-RSH-CAM agree that this defect stays neutral, with no donor or acceptor level. Further charges may be stable in each. These results aren't independent: the hybrids start from r²SCAN's structures and spins, or from each other's, and try no other charge, and r²SCAN takes HSE06's band edges.", "formation_energy_from_the_elements_in_mid_gap": {"about": "The guest comes from its element at 0 K, and any atom that it replaces returns to its own, so no compound limits their chemical potentials. The Fermi level is in the middle of HSE06's gap, and each method has its own lowest charge there. The elements have r²SCAN's structures and magnetic orders in each method, but for weak moments and moves worth under 0.05 eV, and any change that r²SCAN found in a larger supercell is added in each. Unless it's noted otherwise, the r²SCAN and rev-vdW-DF2 values are VASP's, shifted by our DFT code's difference from it on single points in r²SCAN. The HSE06 value comes from the same code and supercells as its levels, with no dispersion forces. The rev-vdW-DF2 value comes from single points in VASP on r²SCAN's structures and spins, at each charge within 0.5 eV of the lowest in r²SCAN. HSE06's and rev-vdW-DF2's formation energies haven't been checked against measurements. HSE06's value rests on elemental Pd, and a hybrid is poorly suited to a metal with partly filled d bands.", "r²SCAN": {"program": "VASP, shifted towards our DFT code", "charge": 0, "energy_eV": 1.19}, "HSE06": {"program": "our DFT code", "charge": 0, "energy_eV": 0.82, "by_charge_with_fermi_level_at_valence_band_top_eV": {"0": 0.82}}, "rev-vdW-DF2": {"program": "VASP, shifted towards our DFT code", "charge": 0, "energy_eV": 1.21}, "agreement": {"on_the_sign": "they agree", "spread_eV": 0.39, "spread_as_percent_of_the_mean_size": 36}}, "explaining_quantities": {"about": "These are for the first supercell, and the charges that came out stable, except those whose energy is only an estimate. Each functional relaxes from the last one's structure, and stops once it's predicted to gain under 8 meV more (16 in r²SCAN, after its first step), so distances may be a few hundredths of an Å off its own minimum, or still the last one's. One k-point can split bonds that should be equal, by as much as 6% for a soft centre in a narrow gap, and so a splitting of that size doesn't show a real distortion. A guest's move off its site may be false too. Orbitals are Kohn–Sham ones at the supercell's one k-point, which misses the band edges, and count from that functional's own valence-band top with no correction for the cell's charge, so they aren't transition levels. The nearest atoms needn't all be bonded.", "host_band_edges_on_r²SCAN's_structure_with_the_mean_potentials_aligned": {"r²SCAN": {"valence_band_top_eV": 0.0, "conduction_band_bottom_eV": 0.39}, "HSE06": {"valence_band_top_eV": -0.14, "conduction_band_bottom_eV": 0.62}}, "host_static_permittivity_in_r²SCAN_principal_values": [17.6, 17.6, 17.6], "r²SCAN": {"moments_and_shares": "within VASP's atomic spheres", "by_charge": {"0": {"nearest_atoms_Å": {"Ge": [2.46, 2.47, 2.48, 2.52, 2.54, 2.57]}, "largest_move_of_a_host_atom_Å": 0.18, "the_cell's_moment_μB": 0, "highest_filled_orbital": {"eV": -0.15, "percent_on_the_guest": 5}, "lowest_empty_orbital": {"eV": 1.07, "percent_on_the_guest": 3}}}}, "HSE06": {"moments_and_shares": "Hirshfeld's and Voronoi's, in our DFT code", "by_charge": {"0": {"no_atom_moved_in_this_functional": true, "nearest_atoms_Å": {"Ge": [2.46, 2.47, 2.48, 2.52, 2.54, 2.57]}, "largest_move_of_a_host_atom_Å": 0.18, "the_cell's_moment_μB": 0, "highest_filled_orbital": {"eV": -0.23, "percent_on_the_guest": 3}, "lowest_empty_orbital": {"eV": 1.43, "percent_on_the_guest": 4}}}}, "DD-RSH-CAM": {"moments_and_shares": "Hirshfeld's and Voronoi's, in our DFT code", "by_charge": {"0": {"no_atom_moved_in_this_functional": true, "nearest_atoms_Å": {"Ge": [2.46, 2.47, 2.48, 2.52, 2.54, 2.57]}, "largest_move_of_a_host_atom_Å": 0.18, "the_cell's_moment_μB": 0, "highest_filled_orbital": {"eV": -0.2, "percent_on_the_guest": 2}, "lowest_empty_orbital": {"eV": 1.27, "percent_on_the_guest": 4}}}}}, "structure": {"host": {"relaxed_in": "r²SCAN", "relaxed_by": "our DFT code", "origin_choice": 2, "cell": {"a": 5.676}, "sites": [["Ge", "8a", 0.125, 0.125, 0.125]], "starting_structure": "a measured one from the Crystallography Open Database"}, "defect_in_r²SCAN": {"supercell_vectors_Å": [[8.515, -8.515, 0.0], [8.515, 0.0, 8.515], [0.0, -8.515, 8.515]], "the_16_nearest_atoms_from_the_guest_by_charge_Å": {"0": [["Ge", -1.99, -1.06, -1.01], ["Ge", 1.06, 2.0, -1.01], ["Ge", 1.06, -1.01, 2.0], ["Ge", -0.47, 0.47, -2.43], ["Ge", -0.46, -2.45, 0.49], ["Ge", 2.47, 0.5, 0.48], ["Ge", -1.79, 1.8, 1.82], ["Ge", -3.32, 0.41, 0.43], ["Ge", -0.39, 0.42, 3.33], ["Ge", -0.4, 3.33, 0.44], ["Ge", 0.96, -0.95, -3.79], ["Ge", 0.98, -3.81, -0.94], ["Ge", 3.83, -0.94, -0.94], ["Ge", 2.37, -2.35, -2.34], ["Ge", -1.89, 1.91, -3.78], ["Ge", -1.88, -3.8, 1.93]]}}}, "notes": {"on all the methods": ["Charges from +4 to 0 were calculated, in a supercell of 54 atoms whose images lie 12.0 Å apart. There, at one mean-value k-point, away from Γ, VASP relaxed 53 defect structures with PBEsol, and then, with r²SCAN, the best at each charge that the defect held. A relaxation stops, often at its first step in the second functional, once it is predicted to gain under 4 meV more in the first or 8 meV in the second (16 after its first step), and that gain is counted. One that runs out of steps may have up to 50 meV left. The size correction (after Kumagai and Oba) uses a static permittivity of 17.6. Across a direct gap of only 0.35 eV that permittivity may be too large, and so the correction too small. Of the structures in PBEsol, 36 began from random places, at charges of +2, +1 and 0, and 15 of these came to no usable end. Where PBEsol left other forms near the best there, the lowest few were relaxed in r²SCAN too. Last, four in PBEsol began from the best structure of a nearby charge. That stage, with its finds carried to nearby charges, lowered the first supercell's own state by 0.15 eV at 0. Since the first supercell's size can decide between close structures, one more of them, at a charge of 0, was relaxed in r²SCAN in a larger one too. No clearly lower state came of that.", "At a charge of 0, it has 6 Ge at 2.46 to 2.57 Å.", "Only its likeliest places and some random ones were calculated, so a lower one may have been missed.", "A guest that takes a host atom's site, and leaves that atom between the others, can count as this defect too, but the search often misses such forms. The values aren't compared with those of the two as separate defects, which may cost less.", "Only the nearest neighbours are listed, so longer bonds may be left out.", "Every value leaves out spin–orbit coupling, which in r²SCAN narrows the host's gap by 0.09 eV (26%).", "The host was relaxed with its symmetry kept. On a coarser k-mesh that both codes took, VASP's gap with the supercell's PAW files differs from our DFT code's in HSE06 by −0.033 eV (−4.3%), and in DD-RSH-CAM by −0.028 eV (−4.0%).", "DD-RSH-CAM's share of exact exchange comes from the electronic permittivity in r²SCAN, and wasn't made self-consistent. Fitted to the screening in the random-phase approximation on r²SCAN's bands, its inverse range is 1.20 Å⁻¹.", "On r²SCAN's lattice Ge's conduction-band bottom lies at Γ in r²SCAN, and in HSE06 the valleys at Γ and L are level to within 0.01 eV. A shallow donor's estimate takes the mass at Γ, which is much lighter, so it is too shallow.", "The search can still miss a lower structure. In 91 settled defects of a random sample, twelve further random starting structures at each charge that they held lowered the least energy at some Fermi level by over 0.1 eV in 11, in r²SCAN's first supercell. The median of those falls was 0.4 eV (17% of the gap), and the largest 1.9 eV. Counting unstable charges too, 27 of 424 states fell by over 0.1 eV. This record's values include no such further random structures.", "At a charge of 0, the stage with random starts replaced the search's earlier state, for a gain of under 0.5 eV. That earlier state may not have gone on to any larger supercell or hybrid, where it could be the lower. ", "To scale any error here, 0.1 eV is 13% of this crystal's gap in HSE06. The tests and other runs of ours that the methods' notes cite mostly used earlier builds of the programs."], "on r²SCAN": ["Aligned by the mean electrostatic potential, HSE06's valence-band top lies 0.14 eV below r²SCAN's, and its conduction-band bottom 0.23 eV above r²SCAN's, whose gap is 0.39 eV with the supercell's settings. Unless it is said below, a deep level stays put while those edges move, so its depth changes by that edge's shift.", "With r²SCAN, VASP also relaxed the states that are stable or nearly so in a larger supercell, of 128 atoms whose images lie 16.1 Å apart, and corrected them likewise. That changed their energies by +0.07 eV at +2, +0.04 eV at +1 and +0.06 eV at 0. In that cell they and the perfect crystal were last relaxed with four k-points in place of one, which by itself changed their energies by up to 0.04 eV, except that a state with a trapped or a widely spread carrier kept one, and takes that change from a state without it. The results include those changes, while the structures are the first cell's. Any other charge takes the change of the nearest one that was repeated. Counting from the valence-band top, the first cell alone gave no level in the gap.", "The defect is neutral at every Fermi level, with no level in the gap. No positive state was found to be stable in the gap (though the crossing (+1/0) lies only 0.12 eV inside the valence band).", "From its element at 0 K, whatever else that would form, it costs 0.84 eV less.", "Where Pd has a partly filled d or f shell, its levels are less sure, since r²SCAN misplaces such a shell. No run was made at a negative charge, since the search stops where PBEsol shows no level of the defect's own for more electrons, so such a state isn't ruled out. At a charge of +1 the defect misses being stable only because an empty level with a wide orbital is taken to move with the valence-band top. If that level is really the defect's own, the defect may turn positive in the gap after all.", "With the Fermi level at the valence-band top, the formation energy is 4.30 eV at a charge of +4 and 3.20 eV at +3. By these runs those charges are never stable, and in a larger cell the defect may not keep them.", "At a charge of +2 and +1, where it isn't stable, the last carriers may be the band's own, which only so small a cell holds near the defect.", "The chemical potentials rest on energies at 0 K in r²SCAN, by our DFT code, of the elements, the host and any competing phases, each relaxed within its symmetry and searched for lower magnetic states in small cells. Those phases were picked from lists of known and predicted crystals by earlier calculations and learned potentials' estimates, so one may have been missed. Unmeasured cells that seem to be only the host with a little of the guest weren't counted."], "on HSE06": ["Our DFT code then relaxed the perfect cell and five of the defect's structures in HSE06, on the same lattice. The perfect cell's atoms hardly moved. The valence-band top is the perfect cell's highest level, moved by HSE06's step from its k-point to the true top, and the gap of 0.8 eV is HSE06's by our DFT code.", "At each structure's end our DFT code searched for a lower electronic state, with the net spin free. The atoms were held in that search, so it can miss a state that is lower only once they have moved. For the states that count it found none more than 0.03 eV lower.", "With r²SCAN, VASP also relaxed the states that are stable or nearly so in a larger supercell, of 128 atoms whose images lie 16.1 Å apart, and corrected them likewise. That changed their energies by +0.07 eV at +2, +0.04 eV at +1 and +0.06 eV at 0. In that cell they and the perfect crystal were last relaxed with four k-points in place of one, which by itself changed their energies by up to 0.04 eV, except that a state with a trapped or a widely spread carrier kept one, and takes that change from a state without it. HSE06 wasn't run in that cell, and its energies at those charges are given the same changes. Any other charge takes the change of the nearest one that was repeated.", "The defect is neutral at every Fermi level, with no level found in the gap. No positive state was found to be stable in the gap (though the crossing (+1/0) lies only 0.08 eV inside the valence band). No negative state was found to be stable in the gap.", "Counting from the valence-band top, the study from r²SCAN's energies, in the same gap, has no level in the gap.", "The defect's own relaxation in HSE06 gained 0.01 eV at +4, 0.01 eV at +3, 0.02 eV at +2, 0.01 eV at +1 and 0.00 eV at 0.", "Where Pd has a partly filled d or f shell, its levels are less sure, since its starting structures and spins come from semilocal functionals, and a hybrid too can misplace such a shell. No run was made at a negative charge, since the search stops where PBEsol shows no level of the defect's own for more electrons, so such a state isn't ruled out."], "on DD-RSH-CAM": ["Our DFT code then relaxed the perfect cell and five of the defect's structures in DD-RSH-CAM, on the same lattice. The perfect cell's atoms hardly moved. The valence-band top is the perfect cell's highest level, moved by DD-RSH-CAM's step from its k-point to the true top, and the gap of 0.7 eV is DD-RSH-CAM's by our DFT code. DD-RSH-CAM's share of exact exchange falls from 100% at short range to 6% at long range, which is the inverse of the crystal's electronic permittivity, and is half way between at 0.4 Å.", "At each structure's end our DFT code searched for a lower electronic state, with the net spin free. The atoms were held in that search, so it can miss a state that is lower only once they have moved. For the states that count it found none more than 0.03 eV lower.", "With r²SCAN, VASP also relaxed the states that are stable or nearly so in a larger supercell, of 128 atoms whose images lie 16.1 Å apart, and corrected them likewise. That changed their energies by +0.07 eV at +2, +0.04 eV at +1 and +0.06 eV at 0. In that cell they and the perfect crystal were last relaxed with four k-points in place of one, which by itself changed their energies by up to 0.04 eV, except that a state with a trapped or a widely spread carrier kept one, and takes that change from a state without it. DD-RSH-CAM wasn't run in that cell, and its energies at those charges are given the same changes. Any other charge takes the change of the nearest one that was repeated.", "The defect is neutral at every Fermi level, with no level found in the gap. No positive state was found to be stable in the gap (though the crossing (+1/0) lies only 0.09 eV inside the valence band). No negative state was found to be stable in the gap.", "Counting from the valence-band top, the study from r²SCAN's energies, in HSE06's gap of 0.8 eV, has no level in the gap.", "The defect's own relaxation in DD-RSH-CAM gained 0.01 eV at +4, 0.00 eV at +3, 0.00 eV at +2, 0.00 eV at +1 and 0.00 eV at 0.", "Where Pd has a partly filled d or f shell, its levels are less sure, since its starting structures and spins come from semilocal functionals, and a hybrid too can misplace such a shell. No run was made at a negative charge, since the search stops where PBEsol shows no level of the defect's own for more electrons, so such a state isn't ruled out."]}, "run_times": ["HSE06 single point, with a search for lower states, in our DFT code (54 atoms): 199 s on 8 vCPUs (AMD EPYC).", "HSE06 relaxation, with a search for lower states, in our DFT code, 6 runs (54 to 55 atoms): 86 to 789 s each on 8 vCPUs (AMD EPYC, Intel Xeon).", "HSE06 band edges of the host in our DFT code (2 atoms): 5 s on 16 vCPUs (AMD EPYC).", "DD-RSH-CAM single point, with a search for lower states, in our DFT code (54 atoms): 235 s on 8 vCPUs (AMD EPYC).", "DD-RSH-CAM relaxation, with a search for lower states, in our DFT code, 6 runs (54 to 55 atoms): 99 to 928 s each on 8 vCPUs (AMD EPYC, Intel Xeon).", "DD-RSH-CAM band edges of the host in our DFT code (2 atoms): 5 s on 16 vCPUs (AMD EPYC).", "HSE06 single point of a reference in our DFT code (1 atoms): 12 s on 8 vCPUs (AMD EPYC).", "r²SCAN single point, with a search for lower states, in our DFT code, 2 runs (54 to 55 atoms): 42 to 49 s each on 8 vCPUs (AMD EPYC).", "r²SCAN single point of a reference in our DFT code (1 atoms): 3 s on 8 vCPUs (AMD EPYC)."]}